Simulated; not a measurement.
{"material": "V₂AlC on O-terminated diamond(001)", "family": "contacts to diamond", "design": {"semiconductor": "diamond", "face": "(001)", "contact": "V2AlC", "termination": "O"}, "name": "V₂AlC on O-terminated diamond(001)", "semiconductor": "diamond", "semiconductor_face": "(001)", "contact": "V2AlC", "contact_structure": "MAX phase", "contact_space_group": "P6_3/mmc", "spin": "none, so any magnetic order is left out", "terminating_element": "O", "segregated_element": null, "method": "Periodic cells of alternating semiconductor and contact, each with two interfaces and its own orientation of the contact, which takes the strain. The learned potential PET-MAD chose each cell's endings and arrangement. Our DFT code then relaxed all but the semiconductor's middle in r²SCAN (PAW, 480 eV). A barrier joins r²SCAN's Fermi level to the bulk's HSE06 band edges through the electrostatic potential in that middle, with spin–orbit coupling in the valence edge. It and the interface energy are means of the cell's two interfaces. The interface energy is against the bulk semiconductor and the strained contact, whose strain energy is the learned potential's, at the chemical potentials given, which are in the middle of any range that is left free, and against the pure element for any added atoms. That with no reservoir has each cell at the potentials that favour it least, of those that the two crystals allow. A relaxation has settled once its forces are under 0.12 eV/Å and the next step promises under 0.03 eV, or once they are under 0.35 eV/Å and two steps have gained under 0.03 eV.", "check_against_measurements": {"summary": "This method failed its comparison with measurements on such contacts. Against published hole barriers of 38 contacts on bare or terminated diamond, it was 0.62 eV off (root mean square), and 0.31 eV too high on average. The difference between two contacts or terminations was 0.66 eV off, which ties with the 0.67 eV of predicting none. Compounds and interface energies are unchecked. That comparison came before terminated faces were made to keep their order, and a rerun of most of those cases was no better. The calculated gap is 5.30 eV, against a measured 5.47 (as quoted by Baumann and Nemanich, Journal of Applied Physics 83, 2072, 1998). So these values are this method's, and aren't known to be a real contact's.", "properties": {}}, "notes": ["with one cell, the barrier is that of the arrangement found, and another search could give a different one", "the interface energy includes the added atoms' binding, against their own gas or crystal, so it can be negative", "every interface is clean and at 0 K; the search lets the outer 3 to 4 Å of each crystal mix, which for a reactive metal can take up most or all of the contact, as that may be only 11 Å thick", "the search is short and can miss the lowest arrangement, and the barriers have no image lowering or band bending", "the k-mesh is shifted to leave out the zone's centre, so states at a band's very edge aren't sampled; a negative barrier means that the Fermi level lies in the band, and its size is rough", "VASP supplied the band edges' small steps from the k-mesh to the true extrema, and the spin–orbit shift", "each face has one terminating atom for each of its outer atoms, and the search favoured arrangements that keep that layer on it under the contact"], "electron_barrier_eV": 3.38, "hole_barrier_eV": 1.92, "hse06_band_gap_eV": 5.3, "interface_energy_J_per_m2": -4.79, "interface_energy_with_no_reservoir_J_per_m2": -3.42, "values_are": "means over the cells", "cells_without_a_result": 0, "barrier_standard_error_eV": 0.52, "barrier_standard_error_is": "from the 0.52 eV by which such a contact's cells usually scatter", "chemical_potentials_against_the_elements_eV": {"C": 0.0, "V": -0.62, "Al": -1.24}, "cells": [{"contact_face": "(0001)", "contact_strains_percent": [0.8, -0.2], "area_angstrom2": 50.7, "formula": "C188Al21O16V56", "electron_barrier_eV": 3.38, "hole_barrier_eV": 1.92, "interface_energy_J_per_m2": -4.79, "k_mesh": [6, 4, 1], "largest_force_eV_per_angstrom": 0.321, "relaxation_settled": true, "thickest_mixed_layer_angstrom": 0.0, "contact_atoms": 105, "contact_atoms_over_3.6_angstrom_from_the_semiconductors": 91, "structure_from_the_learned_potential": {"lattice_angstrom": [[-5.035, 0.0, 0.0], [-2.518, -10.071, 0.0], [1.197, -0.016, 44.139]], "species": ["V", "V", "V", "V", "V", "V", "V", "C", "C", "C", "C", "C", "C", "C", "V", "V", "V", "V", "V", "V", "V", "O", "O", "O", "O", "O", "O", "O", "O", "C", "C", "C", "C", "C", "C", "C", "C", "C", "C", "C", "C", "C", "C", "C", "C", "C", "C", "C", "C", "C", "C", "C", "C", "C", "C", "C", "C", "C", "C", "C", "C", "C", "C", "C", "C", "C", "C", "C", "C", "C", "C", "C", "C", "C", "C", "C", "C", "C", "C", "C", "C", "C", "C", "C", "C", "C", "C", "C", "C", "C", "C", "C", "C", "C", "C", "C", "C", "C", "C", "C", "C", "C", "C", "C", "C", "C", "C", "C", "C", "C", "C", "C", "C", "C", "C", "C", "C", "C", "C", "C", "C", "C", "C", "C", "C", "C", "C", "C", "C", "C", "C", "C", "C", "C", "C", "C", "C", "C", "C", "C", "C", "C", "C", "C", "C", "C", "C", "C", "C", "C", "C", "C", "C", "C", "C", "C", "C", "C", "C", "C", "C", "C", "C", "C", "C", "C", "C", "C", "C", "C", "C", "C", "C", "C", "C", "C", "C", "C", "C", "C", "C", "C", "C", "C", "C", "C", "C", "C", "C", "O", "O", "O", "O", "O", "O", "O", "O", "V", "V", "V", "V", "V", "V", "V", "C", "C", "C", "C", "C", "C", "C", "V", "V", "V", "V", "V", "V", "V", "Al", "Al", "Al", "Al", "Al", "Al", "Al", "V", "V", "V", "V", "V", "V", "V", "C", "C", "C", "C", "C", "C", "C", "V", "V", "V", "V", "V", "V", "V", "Al", "Al", "Al", "Al", "Al", "Al", "Al", "V", "V", "V", "V", "V", "V", "V", "C", "C", "C", "C", "C", "C", "C", "V", "V", "V", "V", "V", "V", "V", "Al", "Al", "Al", "Al", "Al", "Al", "Al"], "cartesian_positions_angstrom": [[-2.84, -10.061, -12.034], [-2.827, -1.452, -12.018], [-5.328, -8.594, -12.021], [-2.835, -4.313, -11.997], [-5.363, -2.859, -11.989], [-5.339, -5.734, -11.994], [-2.846, -7.187, -11.988], [-4.507, -10.051, -10.992], [-1.962, -2.863, -10.871], [-1.974, -5.776, -10.881], [-7.052, -8.636, -10.893], [-4.542, -1.422, -10.877], [-4.488, -4.28, -10.87], [-4.452, -7.175, -10.856], [-6.165, -10.059, -9.907], [-6.137, -7.257, -9.85], [-3.642, -2.808, -9.81], [-1.164, -4.361, -9.768], [-3.658, -5.671, -9.717], [-1.298, -1.314, -9.609], [-3.775, -8.735, -9.572], [-5.185, -2.596, -8.464], [-7.521, -10.072, -8.44], [-2.482, -7.474, -8.422], [-5.061, -5.109, -8.361], [-4.945, -10.044, -8.356], [-2.472, -4.906, -8.356], [-2.542, -2.393, -8.311], [-4.988, -7.578, -8.324], [-5.468, -2.527, -7.097], [-4.604, -0.008, -7.093], [-2.083, -7.54, -7.082], [-5.464, -5.06, -7.046], [-2.921, -0.012, -7.052], [-5.465, -7.567, -7.045], [-2.081, -5.019, -7.044], [-2.108, -2.491, -7.03], [-2.447, -8.809, -6.266], [-5.026, -1.263, -6.281], [-5.108, -3.778, -6.258], [-5.12, -6.305, -6.225], [-2.447, -6.292, -6.246], [-2.434, -3.769, -6.223], [-2.508, -1.253, -6.217], [-5.125, -8.818, -6.232], [-3.776, -3.782, -5.415], [-3.781, -6.295, -5.413], [-3.784, -8.811, -5.421], [-3.778, -1.325, -5.345], [-1.246, -1.188, -5.346], [-1.248, -3.761, -5.268], [-6.305, -8.824, -5.272], [-6.3, -6.297, -5.263], [-3.776, -5.036, -4.493], [-3.774, -7.555, -4.498], [-3.776, -2.536, -4.462], [-3.768, -10.05, -4.464], [-1.251, -2.491, -4.435], [-3.783, -0.024, -4.435], [-1.26, -5.028, -4.411], [-6.301, -7.559, -4.411], [-5.036, -10.071, -3.561], [-5.036, -7.553, -3.561], [-5.036, -5.036, -3.561], [-2.518, -10.071, -3.561], [-2.518, -7.553, -3.561], [-2.518, -5.036, -3.561], [-2.518, -2.518, -3.561], [-5.036, -2.518, -3.561], [-5.036, -8.812, -2.67], [-5.036, -6.294, -2.67], [-5.036, -3.777, -2.67], [-2.518, -8.812, -2.67], [-2.518, -6.294, -2.67], [-2.518, -3.777, -2.67], [-2.518, -1.259, -2.67], [-5.036, -1.259, -2.67], [-1.259, -1.259, -1.78], [-3.777, -8.812, -1.78], [-3.777, -6.294, -1.78], [-3.777, -1.259, -1.78], [-6.294, -8.812, -1.78], [-6.294, -6.294, -1.78], [-1.259, -3.777, -1.78], [-3.777, -3.777, -1.78], [-3.777, -10.071, -0.89], [-3.777, -7.553, -0.89], [-3.777, -5.036, -0.89], [-3.777, 0.0, -0.89], [-6.294, -7.553, -0.89], [-6.294, -5.036, -0.89], [-1.259, -2.518, -0.89], [-3.777, -2.518, -0.89], [-5.036, -2.518, 0.0], [-2.518, -10.071, 0.0], [-2.518, -7.553, 0.0], [-2.518, -2.518, 0.0], [-5.036, -10.071, 0.0], [-5.036, -7.553, 0.0], [-5.036, -5.036, 0.0], [-2.518, -5.036, 0.0], [-5.036, -1.259, 0.89], [-2.518, -8.812, 0.89], [-2.518, -6.294, 0.89], [-2.518, -1.259, 0.89], [-5.036, -8.812, 0.89], [-5.036, -6.294, 0.89], [-5.036, -3.777, 0.89], [-2.518, -3.777, 0.89], [-3.777, -3.777, 1.78], [-3.777, -1.259, 1.78], [-6.294, -8.812, 1.78], [-1.259, -3.777, 1.78], [-1.259, -1.259, 1.78], [-3.777, -8.812, 1.78], [-3.777, -6.294, 1.78], [-6.294, -6.294, 1.78], [-3.777, -2.518, 2.67], [-6.294, -10.071, 2.67], [-6.294, -7.553, 2.67], [-1.259, -2.518, 2.67], [-3.777, -10.071, 2.67], [-3.777, -7.553, 2.67], [-3.777, -5.036, 2.67], [-1.259, -5.036, 2.67], [-2.518, -5.036, 3.561], [-2.518, -2.518, 3.561], [-5.036, -10.071, 3.561], [-5.036, -5.036, 3.561], [-5.036, -2.518, 3.561], [-2.518, -10.071, 3.561], [-2.518, -7.553, 3.561], [-5.036, -7.553, 3.561], [-2.516, -1.258, 4.445], [-5.034, -6.291, 4.448], [-2.521, -3.779, 4.447], [-2.521, -6.297, 4.449], [-2.521, -8.817, 4.451], [-5.034, -8.809, 4.447], [-5.032, -3.772, 4.451], [-5.036, -1.258, 4.454], [-6.29, -8.817, 5.335], [-3.779, -6.294, 5.341], [-1.27, -1.258, 5.345], [-3.772, -3.775, 5.342], [-6.295, -6.294, 5.332], [-3.764, -1.262, 5.336], [-1.264, -3.771, 5.335], [-3.782, -8.812, 5.343], [-3.765, -0.003, 6.224], [-6.292, -7.557, 6.216], [-3.78, -7.555, 6.229], [-1.271, -0.0, 6.235], [-3.76, -2.516, 6.229], [-1.27, -5.031, 6.217], [-3.779, -5.034, 6.226], [-1.268, -2.516, 6.232], [-5.022, 0.005, 7.076], [-5.026, -2.525, 7.074], [-2.512, -7.532, 7.099], [-5.047, -5.057, 7.093], [-2.527, -5.012, 7.126], [-5.047, -7.575, 7.127], [-2.527, 0.0, 7.17], [-2.516, -2.509, 7.173], [-2.505, -8.8, 7.938], [-5.032, -3.789, 7.932], [-5.019, -1.26, 7.932], [-5.051, -6.364, 8.003], [-2.539, -6.224, 7.998], [-2.52, -3.769, 8.082], [-5.034, -8.816, 8.09], [-2.522, -1.253, 8.097], [-3.691, -8.818, 8.886], [-3.801, -6.304, 8.894], [-1.172, -1.256, 8.878], [-1.182, -3.774, 8.89], [-6.324, -6.284, 8.914], [-3.856, -3.79, 8.927], [-6.366, -8.794, 8.949], [-3.85, -1.266, 8.952], [-0.849, -2.503, 9.689], [-3.395, -7.559, 9.694], [-3.331, -10.077, 9.698], [-4.21, -5.078, 9.722], [-5.882, -5.028, 9.713], [-6.729, -10.064, 9.737], [-4.244, -2.55, 9.761], [-6.763, -7.502, 9.764], [-1.337, -2.388, 10.957], [-3.864, -7.678, 10.963], [-3.819, -5.162, 11.037], [-1.236, -4.878, 11.021], [-3.684, -10.069, 11.042], [-6.405, -10.069, 11.105], [-3.978, -2.623, 11.141], [-6.507, -7.425, 11.146], [-5.145, -1.333, 12.284], [-2.63, -8.739, 12.286], [-2.387, -5.73, 12.373], [-4.954, -4.334, 12.426], [-2.433, -2.82, 12.464], [-4.959, -7.262, 12.474], [-2.469, 0.0, 12.523], [-3.342, -1.427, 13.523], [-3.266, -7.191, 13.514], [-5.864, -8.649, 13.527], [-3.264, -4.294, 13.524], [-0.757, -2.873, 13.539], [-5.78, -5.783, 13.541], [-0.816, -0.001, 13.658], [-4.121, -5.748, 14.632], [-1.622, -4.326, 14.642], [-6.676, -7.2, 14.644], [-4.15, -2.868, 14.646], [-4.148, -8.607, 14.67], [-1.633, -1.462, 14.673], [-4.159, -0.001, 14.685], [-2.475, -8.625, 16.814], [-4.994, -7.183, 16.807], [-2.472, -5.759, 16.804], [-4.992, -1.447, 16.815], [-2.48, 0.0, 16.815], [-4.987, -4.316, 16.802], [-2.478, -2.888, 16.81], [-4.152, -8.631, 18.981], [-6.667, -7.193, 18.98], [-4.149, -5.755, 18.98], [-1.634, -1.442, 18.981], [-4.15, -0.001, 18.981], [-1.63, -4.319, 18.98], [-4.15, -2.881, 18.98], [-0.792, 0.0, 20.102], [-5.827, -8.631, 20.103], [-3.309, -7.192, 20.103], [-0.791, -2.878, 20.103], [-3.31, -1.439, 20.103], [-5.826, -5.754, 20.104], [-3.308, -4.316, 20.103], [-2.468, -8.632, 21.227], [-4.985, -7.193, 21.228], [-2.467, -5.754, 21.228], [-4.986, -1.438, 21.227], [-2.468, 0.0, 21.227], [-4.984, -4.316, 21.228], [-2.467, -2.877, 21.228], [-4.142, -8.633, 23.394], [-6.66, -7.194, 23.394], [-4.142, -5.755, 23.394], [-1.624, -1.439, 23.394], [-4.142, -0.001, 23.394], [-1.624, -4.317, 23.394], [-4.142, -2.878, 23.394], [-2.469, -8.638, 25.565], [-4.987, -7.199, 25.564], [-2.469, -5.761, 25.564], [-4.987, -1.445, 25.565], [-2.469, -0.006, 25.565], [-4.987, -4.322, 25.564], [-2.469, -2.884, 25.564], [-0.794, -0.005, 26.689], [-5.829, -8.637, 26.688], [-3.311, -7.198, 26.688], [-0.794, -2.883, 26.688], [-3.312, -1.444, 26.688], [-5.828, -5.759, 26.687], [-3.31, -4.322, 26.687], [-4.151, -8.636, 27.811], [-6.667, -7.196, 27.811], [-4.15, -5.759, 27.812], [-1.634, -1.446, 27.811], [-4.149, -0.006, 27.811], [-1.632, -4.322, 27.812], [-4.15, -2.885, 27.812], [-2.474, -8.629, 29.971], [-4.997, -7.188, 29.979], [-2.478, -5.763, 29.984], [-4.996, -1.452, 29.973], [-2.476, -0.005, 29.973], [-4.996, -4.319, 29.985], [-2.484, -2.891, 29.98]]}, "structure_relaxed_in_r2scan": {"lattice_angstrom": [[-5.035, 0.0, 0.0], [-2.518, -10.071, 0.0], [1.219, -0.008, 44.117]], "species": ["V", "V", "V", "V", "V", "V", "V", "C", "C", "C", "C", "C", "C", "C", "V", "V", "V", "V", "V", "V", "V", "O", "O", "O", "O", "O", "O", "O", "O", "C", "C", "C", "C", "C", "C", "C", "C", "C", "C", "C", "C", "C", "C", "C", "C", "C", "C", "C", "C", "C", "C", "C", "C", "C", "C", "C", "C", "C", "C", "C", "C", "C", "C", "C", "C", "C", "C", "C", "C", "C", "C", "C", "C", "C", "C", "C", "C", "C", "C", "C", "C", "C", "C", "C", "C", "C", "C", "C", "C", "C", "C", "C", "C", "C", "C", "C", "C", "C", "C", "C", "C", "C", "C", "C", "C", "C", "C", "C", "C", "C", "C", "C", "C", "C", "C", "C", "C", "C", "C", "C", "C", "C", "C", "C", "C", "C", "C", "C", "C", "C", "C", "C", "C", "C", "C", "C", "C", "C", "C", "C", "C", "C", "C", "C", "C", "C", "C", "C", "C", "C", "C", "C", "C", "C", "C", "C", "C", "C", "C", "C", "C", "C", "C", "C", "C", "C", "C", "C", "C", "C", "C", "C", "C", "C", "C", "C", "C", "C", "C", "C", "C", "C", "C", "C", "C", "C", "C", "C", "C", "O", "O", "O", "O", "O", "O", "O", "O", "V", "V", "V", "V", "V", "V", "V", "C", "C", "C", "C", "C", "C", "C", "V", "V", "V", "V", "V", "V", "V", "Al", "Al", "Al", "Al", "Al", "Al", "Al", "V", "V", "V", "V", "V", "V", "V", "C", "C", "C", "C", "C", "C", "C", "V", "V", "V", "V", "V", "V", "V", "Al", "Al", "Al", "Al", "Al", "Al", "Al", "V", "V", "V", "V", "V", "V", "V", "C", "C", "C", "C", "C", "C", "C", "V", "V", "V", "V", "V", "V", "V", "Al", "Al", "Al", "Al", "Al", "Al", "Al"], "cartesian_positions_angstrom": [[-2.873, -10.063, -12.033], [-2.868, -1.454, -12.035], [-5.371, -8.603, -12.034], [-2.882, -4.327, -11.991], [-5.408, -2.862, -11.995], [-5.394, -5.731, -11.986], [-2.89, -7.197, -11.999], [-4.553, -10.056, -11.002], [-1.999, -2.858, -10.88], [-2.024, -5.788, -10.894], [-7.089, -8.637, -10.901], [-4.579, -1.431, -10.886], [-4.528, -4.279, -10.882], [-4.493, -7.187, -10.863], [-6.185, -10.066, -9.904], [-6.185, -7.256, -9.86], [-3.678, -2.814, -9.822], [-1.196, -4.35, -9.776], [-3.706, -5.698, -9.723], [-1.319, -1.302, -9.627], [-3.796, -8.772, -9.579], [-5.194, -2.588, -8.459], [-7.523, -10.072, -8.422], [-2.496, -7.493, -8.414], [-5.056, -5.079, -8.36], [-4.944, -10.049, -8.361], [-2.473, -4.929, -8.362], [-2.549, -2.416, -8.319], [-4.994, -7.558, -8.339], [-5.477, -2.522, -7.1], [-4.596, -0.017, -7.088], [-2.08, -7.545, -7.083], [-5.465, -5.047, -7.052], [-2.92, -0.01, -7.055], [-5.468, -7.567, -7.053], [-2.079, -5.02, -7.052], [-2.119, -2.494, -7.039], [-2.44, -8.815, -6.269], [-5.028, -1.267, -6.268], [-5.11, -3.773, -6.256], [-5.118, -6.302, -6.238], [-2.444, -6.292, -6.252], [-2.442, -3.771, -6.228], [-2.511, -1.253, -6.219], [-5.112, -8.82, -6.236], [-3.779, -3.783, -5.416], [-3.781, -6.3, -5.427], [-3.773, -8.809, -5.425], [-3.777, -1.326, -5.337], [-1.251, -1.185, -5.339], [-1.253, -3.764, -5.266], [-6.298, -8.822, -5.273], [-6.298, -6.295, -5.261], [-3.778, -5.043, -4.502], [-3.774, -7.554, -4.502], [-3.779, -2.544, -4.463], [-3.771, -10.042, -4.463], [-1.253, -2.492, -4.436], [-3.781, -0.021, -4.436], [-1.259, -5.03, -4.408], [-6.298, -7.558, -4.41], [-5.036, -10.071, -3.561], [-5.036, -7.553, -3.561], [-5.036, -5.036, -3.561], [-2.518, -10.071, -3.561], [-2.518, -7.553, -3.561], [-2.518, -5.036, -3.561], [-2.518, -2.518, -3.561], [-5.036, -2.518, -3.561], [-5.036, -8.812, -2.67], [-5.036, -6.294, -2.67], [-5.036, -3.777, -2.67], [-2.518, -8.812, -2.67], [-2.518, -6.294, -2.67], [-2.518, -3.777, -2.67], [-2.518, -1.259, -2.67], [-5.036, -1.259, -2.67], [-1.259, -1.259, -1.78], [-3.777, -8.812, -1.78], [-3.777, -6.294, -1.78], [-3.777, -1.259, -1.78], [-6.294, -8.812, -1.78], [-6.294, -6.294, -1.78], [-1.259, -3.777, -1.78], [-3.777, -3.777, -1.78], [-3.777, -10.071, -0.89], [-3.777, -7.553, -0.89], [-3.777, -5.036, -0.89], [-3.777, 0.0, -0.89], [-6.294, -7.553, -0.89], [-6.294, -5.036, -0.89], [-1.259, -2.518, -0.89], [-3.777, -2.518, -0.89], [-5.036, -2.518, 0.0], [-2.518, -10.071, 0.0], [-2.518, -7.553, 0.0], [-2.518, -2.518, 0.0], [-5.036, -10.071, 0.0], [-5.036, -7.553, 0.0], [-5.036, -5.036, 0.0], [-2.518, -5.036, 0.0], [-5.036, -1.259, 0.89], [-2.518, -8.812, 0.89], [-2.518, -6.294, 0.89], [-2.518, -1.259, 0.89], [-5.036, -8.812, 0.89], [-5.036, -6.294, 0.89], [-5.036, -3.777, 0.89], [-2.518, -3.777, 0.89], [-3.777, -3.777, 1.78], [-3.777, -1.259, 1.78], [-6.294, -8.812, 1.78], [-1.259, -3.777, 1.78], [-1.259, -1.259, 1.78], [-3.777, -8.812, 1.78], [-3.777, -6.294, 1.78], [-6.294, -6.294, 1.78], [-3.777, -2.518, 2.67], [-6.294, -10.071, 2.67], [-6.294, -7.553, 2.67], [-1.259, -2.518, 2.67], [-3.777, -10.071, 2.67], [-3.777, -7.553, 2.67], [-3.777, -5.036, 2.67], [-1.259, -5.036, 2.67], [-2.518, -5.036, 3.561], [-2.518, -2.518, 3.561], [-5.036, -10.071, 3.561], [-5.036, -5.036, 3.561], [-5.036, -2.518, 3.561], [-2.518, -10.071, 3.561], [-2.518, -7.553, 3.561], [-5.036, -7.553, 3.561], [-2.52, -1.258, 4.447], [-5.04, -6.291, 4.452], [-2.516, -3.778, 4.449], [-2.521, -6.298, 4.451], [-2.518, -8.815, 4.452], [-5.036, -8.81, 4.45], [-5.034, -3.773, 4.452], [-5.034, -1.259, 4.456], [-6.29, -8.813, 5.34], [-3.781, -6.3, 5.34], [-1.271, -1.254, 5.34], [-3.771, -3.777, 5.34], [-6.299, -6.298, 5.341], [-3.764, -1.258, 5.342], [-1.263, -3.773, 5.341], [-3.782, -8.818, 5.343], [-3.762, 0.0, 6.232], [-6.291, -7.557, 6.232], [-3.783, -7.559, 6.232], [-1.271, -0.002, 6.242], [-3.76, -2.517, 6.229], [-1.268, -5.034, 6.224], [-3.782, -5.038, 6.226], [-1.268, -2.512, 6.231], [-5.024, -0.002, 7.08], [-5.026, -2.525, 7.072], [-2.518, -7.532, 7.104], [-5.046, -5.054, 7.101], [-2.527, -5.005, 7.127], [-5.04, -7.572, 7.14], [-2.525, -0.002, 7.182], [-2.517, -2.519, 7.173], [-2.508, -8.805, 7.934], [-5.036, -3.783, 7.94], [-5.02, -1.267, 7.931], [-5.051, -6.356, 8.012], [-2.529, -6.223, 8.0], [-2.524, -3.771, 8.093], [-5.038, -8.814, 8.095], [-2.515, -1.264, 8.1], [-3.695, -8.815, 8.89], [-3.793, -6.3, 8.899], [-1.171, -1.257, 8.89], [-1.19, -3.779, 8.901], [-6.32, -6.291, 8.926], [-3.858, -3.783, 8.934], [-6.369, -8.805, 8.944], [-3.844, -1.264, 8.944], [-0.852, -2.509, 9.706], [-3.393, -7.558, 9.708], [-3.334, -10.071, 9.711], [-4.204, -5.07, 9.729], [-5.882, -5.034, 9.726], [-6.728, -10.069, 9.744], [-4.239, -2.537, 9.771], [-6.753, -7.519, 9.772], [-1.321, -2.409, 10.975], [-3.847, -7.66, 10.978], [-3.819, -5.129, 11.041], [-1.233, -4.914, 11.031], [-3.671, -10.072, 11.052], [-6.382, -10.063, 11.091], [-3.962, -2.6, 11.135], [-6.492, -7.447, 11.138], [-5.136, -1.31, 12.326], [-2.62, -8.766, 12.323], [-2.448, -5.716, 12.4], [-4.994, -4.346, 12.448], [-2.445, -2.821, 12.48], [-4.968, -7.256, 12.489], [-2.46, 0.001, 12.527], [-3.36, -1.432, 13.543], [-3.284, -7.192, 13.538], [-5.88, -8.642, 13.545], [-3.299, -4.28, 13.552], [-0.776, -2.869, 13.557], [-5.821, -5.799, 13.559], [-0.84, -0.002, 13.682], [-4.169, -5.742, 14.643], [-1.655, -4.336, 14.652], [-6.706, -7.202, 14.664], [-4.179, -2.873, 14.666], [-4.171, -8.61, 14.692], [-1.656, -1.464, 14.698], [-4.175, -0.001, 14.698], [-2.497, -8.626, 16.85], [-5.018, -7.177, 16.844], [-2.5, -5.756, 16.836], [-5.012, -1.448, 16.85], [-2.495, 0.002, 16.849], [-5.016, -4.319, 16.836], [-2.5, -2.895, 16.845], [-4.172, -8.63, 18.998], [-6.689, -7.192, 18.996], [-4.168, -5.753, 18.995], [-1.654, -1.441, 18.997], [-4.172, -0.001, 18.994], [-1.651, -4.319, 18.995], [-4.171, -2.88, 18.995], [-0.808, -0.001, 20.117], [-5.844, -8.633, 20.117], [-3.325, -7.194, 20.118], [-0.808, -2.88, 20.117], [-3.326, -1.441, 20.116], [-5.841, -5.757, 20.118], [-3.324, -4.317, 20.118], [-2.48, -8.635, 21.239], [-4.998, -7.196, 21.24], [-2.48, -5.757, 21.24], [-4.998, -1.441, 21.238], [-2.482, -0.002, 21.239], [-4.998, -4.318, 21.239], [-2.48, -2.879, 21.24], [-4.151, -8.635, 23.391], [-6.669, -7.196, 23.391], [-4.151, -5.756, 23.391], [-1.634, -1.44, 23.391], [-4.152, -0.002, 23.391], [-1.634, -4.318, 23.391], [-4.152, -2.879, 23.391], [-2.479, -8.634, 25.543], [-4.997, -7.196, 25.542], [-2.48, -5.757, 25.542], [-4.998, -1.441, 25.543], [-2.481, -0.002, 25.543], [-4.998, -4.319, 25.542], [-2.48, -2.879, 25.542], [-0.807, -0.002, 26.664], [-5.843, -8.633, 26.665], [-3.324, -7.194, 26.664], [-0.807, -2.88, 26.665], [-3.325, -1.441, 26.665], [-5.841, -5.756, 26.664], [-3.324, -4.317, 26.664], [-4.17, -8.631, 27.784], [-6.688, -7.192, 27.786], [-4.167, -5.754, 27.787], [-1.652, -1.442, 27.785], [-4.17, -0.001, 27.787], [-1.651, -4.319, 27.787], [-4.17, -2.88, 27.786], [-2.491, -8.627, 29.93], [-5.016, -7.179, 29.938], [-2.5, -5.757, 29.947], [-5.011, -1.449, 29.932], [-2.49, 0.001, 29.931], [-5.017, -4.318, 29.946], [-2.502, -2.893, 29.939]]}}], "notes_on_the_results": {"notes": ["the search could add or remove atoms at the chemical potentials given, as if from a reservoir, and the interface energy includes what that gained; had the two crystals been their only source, with pure elements left over, the same cells would give −3.42 J/m², or less if those elements reacted in turn"]}, "run_times": ["structure search with the learned potential PET-MAD, 3 runs (212 to 281 atoms): 1,634 to 2,018 s each on 16 vCPUs (AMD EPYC, Intel Xeon).", "r²SCAN relaxation in our DFT code (281 atoms): 1,900 s on 16 vCPUs (AMD EPYC).", "r²SCAN single point in our DFT code (281 atoms): 3,898 s on 16 vCPUs (AMD EPYC)."]}